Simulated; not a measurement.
{"formula": "Y2CoAl3", "space_group": "P6_3/mmc", "property": "Bader charges", "method": {"name": "r²SCAN, with Bader's analysis of the density", "program": "our DFT code", "known_error": "In our tests on over 100 crystals, our DFT code's and VASP's mean charges of an element differed by 0.01 e in the median, and by about 0.3 e at most, in perchlorates, where our DFT code's match a calculation with all the electrons."}, "notes": ["Sites are numbered by element in the order of the structure's list, and are given only where an element's atoms differ by 0.05 e or more.", "A range is over the atoms of one site, which the magnetic order or its distortion makes unlike.", "A Bader charge is not an oxidation state: in a salt it's usually smaller, and in an alloy it also counts how the atoms share the space.", "Our own script averages the atoms' charges, and gives any maximum of the density on a bond between two like atoms of a non-metal or metalloid to those atoms.", "Electrons between the atoms, as in an electride, count as an atom's unless the density has a maximum there.", "The remaining notes are on the crystal's structure and ground state.", "r²SCAN puts the magnetic metals Cr, Fe and Co too low in energy beside many of their compounds, so one that has been made can seem unstable, most of all where that element is among its competing phases.", "r²SCAN can give a metal moments that are too large, or that the real one lacks, and can choose the wrong order."], "caution": "The crystal's structure or ground state is in some doubt; see the notes after the results.", "values": {"mean_charges_e": {"Y": 1.44, "Co": -1.51, "Al": -0.46}, "charges_of_unlike_sites_e": {"Al": {"from": -0.49, "to": -0.44}}, "mean_basin_volumes_Å3": {"Y": 16.4, "Co": 21.9, "Al": 19.6}}, "structure": {"cell": {"a": 5.485, "c": 8.694}, "sites": [["Y", "4f", "1/3", "2/3", 0.059], ["Co", "2a", 0, 0, 0], ["Al", "6h", 0.8367, 0.6734, 0.25]], "relaxed_in": "r²SCAN", "starting_structure": "a calculated one from the Alexandria database"}, "ground_state": {"method": "r²SCAN", "program": "our DFT code", "energy_above_hull_meV_per_atom": 12, "magnetic_order": "antiferromagnetic"}, "notes_on_the_results": {"notes": ["The remaining notes are on the crystal's structure and ground state.", "A non-collinear magnetic order, of which none was calculated, is likely to be lower.", "In its magnetic order, a distortion strains the crystal by up to 0.3%, which is averaged out in the structure that is given."]}, "run_times": {"this_property": ["Our DFT code, r²SCAN single point with Bader charges (24 atoms, 300 k-points, spin-polarised): 74 s on 16 vCPUs (AMD EPYC)."]}}